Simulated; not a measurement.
{"formula": "ScMnCu4In2", "space_group": "P4/mmm", "property": "plasma frequency and Fermi velocity", "method": {"name": "r²SCAN", "program": "The DFT code and BoltzTraP2 26.3.1", "known_error": "In our tests on 28 metals, its plasma frequencies missed the measured ones by 13% in the median and were mostly too high, most of all in the magnets Fe and FeSn, at 1.7 and 2.6 times the measured."}, "notes": ["BoltzTraP2 interpolated the bands from 396 irreducible k-points. The sums over the Fermi surface are at 300 K, without spin–orbit coupling. The plasma frequency is Drude's, unscreened. All electrons are taken to have one mean free path λ, which isn't calculated. Correlations that make electrons heavier are left out.", "These are the figures of the magnetic order that is given, and can change much with that order.", "The remaining notes are on the crystal's structure and ground state.", "r²SCAN can give a metal moments that are too large, or that the real one lacks, and can choose the wrong order."], "structure": {"cell": {"a": 4.452, "c": 6.247}, "sites": [["Sc", "1a", 0, 0, 0], ["Mn", "1d", 0.5, 0.5, 0.5], ["Cu", "4i", 0, 0.5, 0.2616], ["In", "1b", 0, 0, 0.5], ["In", "1c", 0.5, 0.5, 0]], "relaxed_in": "r²SCAN", "starting_structure": "a calculated one from the Open Quantum Materials Database"}, "values": {"plasma_frequency_eV": 4.76, "rms_fermi_velocity_1e5_m_per_s": 6.35, "resistivity_times_mean_free_path_1e-16_ohm_m2": 14.9, "lowest_plasma_frequency_eV": 4.36, "highest_plasma_frequency_eV": 4.95, "resistivity_times_mean_free_path_along_best_axis_1e-16_ohm_m2": 14.1, "resistivity_times_mean_free_path_along_worst_axis_1e-16_ohm_m2": 16.7, "spin_polarisation_of_current_percent": 2}, "ground_state": {"method": "r²SCAN", "program": "dft", "energy_above_hull_meV_per_atom": 70, "magnetic_order": "ferromagnetic"}, "notes_on_the_results": {"notes": ["The plasma frequency is 4.95 eV in the ab plane and 4.36 along c, with a root mean square of 4.76.", "The resistivity times λ is 14.1 × 10⁻¹⁶ Ω m² in the ab plane and 16.7 along c, with a harmonic mean of 14.9.", "The mean plasma frequency is 3.40 eV for the majority spin and 3.33 eV for the minority spin, which add in squares. In these sums the two spins have 0.13 and 0.20 states per eV and atom, with root-mean-square velocities of 7.19 and 5.73 × 10⁵ m/s. With one relaxation time, the current's spin polarisation is 2%, in favour of the majority spin."]}, "run_times": {"this_property": ["r²SCAN single point with band energies, 5 runs (8 atoms, 784 k-points, spin-polarised): from 12 s (bands at 396 k-points) to 30 s (bands at 320 k-points) on 16 vCPUs (AMD EPYC), summing to 89 s.", "BoltzTraP2, band interpolation and Boltzmann transport, 3 runs (8 atoms, 12 bands): from 17 s (72 irreducible k-points) to 22 s (396 irreducible k-points) on 4 vCPUs (AMD EPYC), summing to 59 s.", "Together these used 28 vCPU-minutes."]}}